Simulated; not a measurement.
{"formula": "MnPt9Cu2", "space_group": "P4/mmm", "property": "Bader charges", "method": {"name": "r²SCAN, with Bader's analysis of the density", "program": "our DFT code", "known_error": "In our tests on over 100 crystals, our DFT code's and VASP's mean charges of an element differed by 0.01 e in the median, and by about 0.3 e at most, in perchlorates, where our DFT code's match a calculation with all the electrons."}, "notes": ["Sites are numbered by element in the order of the structure's list, and are given only where an element's atoms differ by 0.05 e or more.", "A Bader charge is not an oxidation state: in a salt it's usually smaller, and in an alloy it also counts how the atoms share the space.", "Our own script averages the atoms' charges, and gives any maximum of the density on a bond between two like atoms of a non-metal or metalloid to those atoms.", "Electrons between the atoms, as in an electride, count as an atom's unless the density has a maximum there.", "The values leave out spin–orbit coupling.", "The remaining notes are on the crystal's structure and ground state.", "r²SCAN can give a metal moments that are too large, or that the real one lacks, and can choose the wrong order."], "structure": {"cell": {"a": 3.882, "c": 11.63}, "sites": [["Mn", "1a", 0, 0, 0], ["Pt", "1c", 0.5, 0.5, 0], ["Pt", "2e", 0, 0.5, 0.5], ["Pt", "2h", 0.5, 0.5, 0.3343], ["Pt", "4i", 0, 0.5, 0.169], ["Cu", "2g", 0, 0, 0.3359]], "relaxed_in": "r²SCAN", "starting_structure": "a calculated one from the Alexandria database"}, "values": {"mean_charges_e": {"Mn": 1.14, "Pt": -0.24, "Cu": 0.5}, "charges_of_unlike_sites_e": {"Pt1": -0.36, "Pt2": -0.18, "Pt3": -0.17, "Pt4": -0.27}, "mean_basin_volumes_Å3": {"Mn": 9.4, "Pt": 16.2, "Cu": 9.9}}, "ground_state": {"method": "r²SCAN", "program": "our DFT code", "energy_above_hull_meV_per_atom": 3, "magnetic_order": "antiferromagnetic"}, "run_times": {"this_property": ["Our DFT code, r²SCAN single point with Bader charges (24 atoms, 324 k-points, spin-polarised): 69 s on 16 vCPUs (AMD EPYC)."]}}